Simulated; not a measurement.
{"formula": "La8Po3O8Se", "space_group": "P4/mmm", "property": "electric field gradients and quadrupole couplings", "method": {"name": "r²SCAN", "program": "dft", "known_error": "In our tests on 74 crystals, 83 quadrupole couplings of various elements lay typically 10% from the measured ones, and within 25% four times in five, though small ones can be far off."}, "notes": ["The gradients are for atoms at rest. Vzz is the tensor's principal value of largest size. A coupling is the size of eQVzz/h, for the isotope's tabulated quadrupole moment Q (Stone, IAEA, INDC(NDS)-0833, 2021). A site's number counts its element's sites in the structure's order.", "Spin–orbit coupling is left out, which can move the gradients at and beside Po. In our tests it moved some heavy elements' by next to nothing, and Bi's in Bi₂Se₃ by over half.", "We haven't compared a gradient at Po1 and Po2 with measurement, so the known error doesn't cover it.", "The remaining notes are on the crystal's structure and ground state.", "Nearly all the compounds of Po from which the hull is built are copies of like elements' compounds, so a missing competing phase is likelier than usual.", "Without spin–orbit coupling, the gap in r²SCAN of a compound of Pb, Bi or Po can be far wider than the real one, as it is in PbTe and Bi₂Te₃.", "With spin–orbit coupling a gap in r²SCAN is usually too narrow, so it needn't be nearer the real one than the gap without."], "caution": "Some of these results are doubtful; see the notes after them.", "values": {"sites": {"La1": {"Vzz_1e21_V_per_m2": 9.13, "asymmetry": 0.0, "Vzz_axis": "along c", "isotope": "139La", "quadrupole_coupling_size_MHz": 45.5, "highest_NQR_line_MHz": 9.74}, "La2": {"Vzz_1e21_V_per_m2": 9.11, "asymmetry": 0.0, "Vzz_axis": "along c", "isotope": "139La", "quadrupole_coupling_size_MHz": 45.4, "highest_NQR_line_MHz": 9.73}, "La3": {"Vzz_1e21_V_per_m2": 9.13, "asymmetry": 0.0, "Vzz_axis": "along c", "isotope": "139La", "quadrupole_coupling_size_MHz": 45.5, "highest_NQR_line_MHz": 9.74}, "La4": {"Vzz_1e21_V_per_m2": 12.9, "asymmetry": 0.0, "Vzz_axis": "along c", "isotope": "139La", "quadrupole_coupling_size_MHz": 64.2, "highest_NQR_line_MHz": 13.7}, "Po1": {"Vzz_1e21_V_per_m2": 3.16, "asymmetry": 0.0}, "Po2": {"Vzz_1e21_V_per_m2": 3.3, "asymmetry": 0.0}, "O1": {"Vzz_1e21_V_per_m2": 0.59, "asymmetry": 0.0, "isotope": "17O", "quadrupole_coupling_size_MHz": 0.364, "highest_NQR_line_MHz": 0.109}, "O2": {"Vzz_1e21_V_per_m2": 0.42, "asymmetry": 0.94, "isotope": "17O", "quadrupole_coupling_size_MHz": 0.261, "highest_NQR_line_MHz": 0.07}, "Se": {"Vzz_1e21_V_per_m2": -3.77, "asymmetry": 0.0}}}, "structure": {"cell": {"a": 4.134, "c": 26.407}, "sites": [["La", "2g", 0, 0, 0.1723], ["La", "2g", 0, 0, 0.3358], ["La", "2h", 0.5, 0.5, 0.0818], ["La", "2h", 0.5, 0.5, 0.4262], ["Po", "1a", 0, 0, 0], ["Po", "2h", 0.5, 0.5, 0.254], ["O", "4i", 0, 0.5, 0.127], ["O", "4i", 0, 0.5, 0.381], ["Se", "1b", 0, 0, 0.5]], "relaxed_in": "r²SCAN", "starting_structure": "a guess, made by putting other elements into another crystal's structure, with its cell estimated from like compounds, by learned potentials and a fit to DFT's volumes"}, "ground_state": {"method": "r²SCAN", "program": "dft", "energy_above_hull_meV_per_atom": 6, "magnetic_order": "none"}, "notes_on_the_results": {"notes": ["Where the asymmetry is near 1, Vzz's sign and axis say little."]}, "run_times": {"this_property": ["r²SCAN single point with electric field gradients (20 atoms, 98 k-points): 52 s on 4 vCPUs (Intel Xeon)."]}}